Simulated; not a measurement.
{"formula": "Ca2BiInO6", "space_group": "P2_1/c", "property": "dielectric response", "method": {"name": "r²SCAN perturbation theory, at 0 K", "program": "dft", "known_error": "In our tests of r²SCAN on salts of Pb or Bi, without spin–orbit coupling, the static permittivity was typically 17% from the measured one and up to 68% (12 crystals), and no electronic permittivity under 10 was compared with a measurement."}, "notes": ["The indices and the reflectance, at normal incidence, hold well below the gap and above the vibrations, and the polarisability is by Clausius and Mossotti's relation. A single permittivity is a mean over directions, and the single index and the reflectance follow from the mean electronic permittivity. The principal indices are listed lowest first, and the birefringence is their spread.", "Tensors have x along a and y in the plane of a and b, and a Born tensor is that of the atom at its site's listed position, with a row for each direction of the field. An element's sites are numbered in the structure's order.", "The listed frequencies are harmonic, at Γ and transverse, with each degenerate set given once. Stability away from Γ wasn't calculated.", "The remaining notes are on the crystal's structure and ground state.", "The gap of an oxide of Zn, Cd, In or tetravalent Sn in r²SCAN is often half the real one."], "caution": "Some of these results are doubtful; see the notes after them.", "values": {"static_permittivity": 22.7, "electronic_permittivity": 4.65, "ionic_permittivity": 18.1, "refractive_index": 2.16, "principal_refractive_indices": [2.144, 2.155, 2.167], "birefringence": 0.023, "reflectance_below_the_gap": 0.134, "electronic_polarisability_Å3_per_formula_unit": 17.3, "static_permittivity_tensor": [[15.9, 0, -1.3], [0, 15.2, 0], [-1.3, 0, 37.1]], "electronic_permittivity_tensor": [[4.61, 0, 0.02], [0, 4.7, 0], [0.02, 0, 4.63]], "born_charges_e": [{"site": "Ca", "mean": 2.43, "tensor": [[2.46, -0.09, 0.1], [-0.3, 2.49, 0.01], [-0.04, -0.14, 2.34]]}, {"site": "Bi", "mean": 4.61, "tensor": [[4.6, -0.34, 0.65], [0.4, 4.67, -0.03], [-0.53, 0.12, 4.56]]}, {"site": "In", "mean": 3.72, "tensor": [[3.66, -0.36, -0.6], [0.41, 3.83, 0], [0.56, -0.26, 3.67]]}, {"site": "O1", "mean": -2.19, "tensor": [[-2.01, -0.08, 0.06], [-0.22, -1.74, -0.07], [0.13, -0.05, -2.84]]}, {"site": "O2", "mean": -2.2, "tensor": [[-2.21, 0.55, -0.09], [0.51, -2.59, 0.26], [-0.02, 0.2, -1.8]]}, {"site": "O3", "mean": -2.2, "tensor": [[-2.37, -0.51, -0.1], [-0.57, -2.42, 0.04], [-0.08, 0.11, -1.82]]}], "infrared_active_frequencies_cm-1": [69, 73, 115, 122, 123, 133, 144, 167, 172, 178, 183, 190, 198, 212, 226, 239, 242, 285, 292, 296, 336, 348, 355, 378, 395, 416, 453, 534, 542, 550, 554, 572, 583], "permittivity_that_each_adds": [0.1, 6.58, 0.04, 0.46, 2.35, 0.04, 0.03, 0.26, 1.33, 0.0, 0.83, 0.78, 0.08, 0.16, 0.12, 0.06, 0.23, 0.85, 0.01, 0.69, 0.24, 0.02, 0.92, 0.9, 0.09, 0.0, 0.12, 0.0, 0.2, 0.07, 0.33, 0.02, 0.19], "other_optical_frequencies_cm-1": [135, 136, 144, 179, 179, 213, 219, 256, 262, 267, 286, 312, 353, 365, 401, 407, 411, 434, 463, 476, 477, 606, 640, 647], "highest_polar_longitudinal_frequency_cm-1": 654}, "structure": {"cell": {"a": 5.609, "b": 5.832, "c": 9.799, "beta": 124.58}, "sites": [["Ca", "4e", 0.2692, 0.0585, 0.752], ["Bi", "2a", 0, 0, 0], ["In", "2d", 0.5, 0, 0.5], ["O", "4e", 0.1275, 0.0522, 0.246], ["O", "4e", 0.2544, 0.7022, 0.0651], ["O", "4e", 0.3628, 0.1935, 0.0591]], "relaxed_in": "r²SCAN", "starting_structure": "a calculated one from the Alexandria database"}, "ground_state": {"method": "r²SCAN", "program": "dft", "energy_above_hull_meV_per_atom": 0, "magnetic_order": "none"}, "notes_on_the_results": {"notes": ["The k-mesh may be coarse for the vibrations. It wasn't refined further, since a small error in their forces would change the static permittivity by under 4%.", "Of the 18.1 that the ions add to the mean permittivity, 6.58 comes from the vibration at 73 cm⁻¹ (kinetic energy 45% O, 33% Bi, 11% In and 11% Ca) and 2.35 from that at 123 cm⁻¹ (37% Bi, 30% Ca and 23% O). The polar vibrations' mean frequency, weighted by what each adds and taken over inverse squares, is 106 cm⁻¹.", "The lowest optical vibration's kinetic energy is 45% Bi, 35% O and 11% Ca, and the highest one's 100% O.", "The structure's symmetry forbids piezoelectricity."]}, "run_times": {"this_property": ["r²SCAN DFPT Γ-point phonons, permittivity and Born charges with their ground state (20 atoms, 60 k-points, further k-points of its own for the field's response): 2.0 min on 16 vCPUs (AMD EPYC)."]}}